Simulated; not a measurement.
{"formula": "Bi2Se2S", "space_group": "R-3m", "property": "effective masses", "method": {"name": "r²SCAN+rVV10 without spin–orbit coupling or phonons, as the bare bands' conductivity masses, averaged over each edge's carriers at 300 K", "program": "The DFT code and BoltzTraP2 26.3.1", "known_error": "In our tests on two lead chalcogenides, of whose gaps spin–orbit coupling takes much, masses without it were about four times the measured ones or more."}, "notes": ["A carrier's mass is the harmonic mean over directions.", "The distance to the next band is the least at one k-point, among the states within 0.1 eV of the edge.", "The remaining notes are on the crystal's structure and ground state.", "Without spin–orbit coupling, the gap in r²SCAN+rVV10 of a compound of Pb, Bi or Po can be far wider than the real one, as it is in PbTe and Bi₂Te₃.", "With spin–orbit coupling a gap in r²SCAN+rVV10 is usually too narrow, so it needn't be nearer the real one than the gap without."], "caution": "Some of these results are doubtful; see the notes after them.", "structure": {"cell": {"a": 4.096, "c": 28.965}, "sites": [["Bi", "6c", 0, 0, 0.3962], ["Se", "6c", 0, 0, 0.216], ["S", "3a", 0, 0, 0]], "relaxed_in": "r²SCAN+rVV10", "starting_structure": "a calculated one from the Alexandria database"}, "values": {"electron_mass_mₑ": 0.18, "electron_masses_by_direction_mₑ": {"in the ab plane": 0.14, "along c": 0.5}, "electron_density_of_states_mass_mₑ": 0.19, "effective_density_of_conduction_states_at_300_K_per_cm3": 2.2e+18, "conduction_bottom_at": "Γ", "distance_to_the_next_conduction_band_eV": 1.09, "hole_mass_mₑ": 0.35, "hole_masses_by_direction_mₑ": {"in the ab plane": 0.31, "along c": 0.46}, "hole_density_of_states_mass_mₑ": 0.32, "effective_density_of_valence_states_at_300_K_per_cm3": 4.6e+18, "valence_top_at": "Γ", "distance_to_the_next_valence_band_eV": 1.17}, "ground_state": {"method": "r²SCAN+rVV10", "program": "dft", "energy_above_hull_meV_per_atom": 0, "magnetic_order": "none"}, "notes_on_the_results": {"notes": ["Spin–orbit coupling, which is left out, takes much of HSE06's gap, so the real masses may be far from these, and even several times lighter.", "Spin–orbit coupling may invert these bands, which would make these masses false.", "The remaining notes are on the crystal's structure and ground state.", "Learned potentials relaxed some other structures of this formula and put them higher, and DFT didn't calculate them, so one may still be lower."]}, "run_times": {"this_property": ["r²SCAN+rVV10 single point with band energies, 4 runs (5 atoms, 200 k-points): from 6 s (bands at 49 k-points) to 11 s (bands at 147 k-points) on 4 vCPUs (AMD EPYC), summing to 34 s.", "r²SCAN+rVV10 single point with band energies, 2 runs (5 atoms, 200 k-points, bands at 320 k-points): 5 to 6 s each on 16 vCPUs (AMD EPYC).", "BoltzTraP2, band interpolation and Boltzmann transport (5 atoms, 2 bands, 371 irreducible k-points): 20 s on 4 vCPUs (AMD EPYC).", "Together these used 6.5 vCPU-minutes."]}}